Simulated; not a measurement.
{"formula": "Ca2ZnZrS5", "space_group": "Cmc2_1", "property": "infrared spectrum", "method": {"name": "r²SCAN, from the harmonic vibrations at Γ and the Born charges", "program": "dft", "known_error": "In our tests of r²SCAN on 200 measured infrared and Raman lines of 41 crystals, half of the frequencies were within 1.6% and nine in ten within 7%, soft ones worst, but no intensity was compared with a measurement."}, "notes": ["By symmetry, the optical modes are 9A2, seen in Raman spectra alone; and 17A1 + 8B1 + 17B2, seen in both Raman and infrared spectra.", "Only a few kinds of bond are examined in naming a mode's motion, so it may also stretch others.", "The lines are at their harmonic, transverse frequencies. Stability away from Γ wasn't calculated. Intensities are areas, averaged over directions and for a mole of the formula as it's written. A relative one has the largest as 100, and is null where symmetry forbids the line. Brackets give the direction of the field that is absorbed. Only the main shares of the kinetic energy are given.", "The remaining notes are on the crystal's structure and ground state.", "The gap in r²SCAN is typically 20 to 30% too narrow, by our tests."], "values": {"infrared_active_lines": 42, "strongest_line_cm-1": 150, "its_intensity_km_per_mol": 1262, "total_intensity_km_per_mol": 5184, "highest_polar_longitudinal_frequency_cm-1": 366, "lines": [{"frequency_cm-1": 48, "symmetry": "A1 (∥ c)", "relative_intensity": 3, "raman_active": true, "kinetic_energy": "S 34%, Zr 31%, Zn 18%"}, {"frequency_cm-1": 51, "symmetry": "A2", "relative_intensity": null, "raman_active": true, "kinetic_energy": "Zr 66%, S 21%"}, {"frequency_cm-1": 59, "symmetry": "A1 (∥ c)", "relative_intensity": 1, "raman_active": true, "kinetic_energy": "Zn 49%, S 18%, Ca 17%"}, {"frequency_cm-1": 67, "symmetry": "B1 (∥ a)", "relative_intensity": 12, "raman_active": true, "kinetic_energy": "Zr 64%"}, {"frequency_cm-1": 80, "symmetry": "A2", "relative_intensity": null, "raman_active": true, "kinetic_energy": "Zn 62%, S 19%, Zr 17%"}, {"frequency_cm-1": 80, "symmetry": "B2 (∥ b)", "relative_intensity": 0, "raman_active": true, "kinetic_energy": "Zn 39%, Ca 35%, S 18%"}, {"frequency_cm-1": 88, "symmetry": "B2 (∥ b)", "relative_intensity": 3, "raman_active": true, "kinetic_energy": "Ca 40%, Zn 36%, S 17%"}, {"frequency_cm-1": 88, "symmetry": "A1 (∥ c)", "relative_intensity": 0, "raman_active": true, "kinetic_energy": "Ca 45%, Zn 28%, S 22%"}, {"frequency_cm-1": 89, "symmetry": "A2", "relative_intensity": null, "raman_active": true, "kinetic_energy": "Ca 58%, S 32%"}, {"frequency_cm-1": 90, "symmetry": "B1 (∥ a)", "relative_intensity": 0, "raman_active": true, "kinetic_energy": "Zn 50%, Ca 27%, S 24%"}, {"frequency_cm-1": 98, "symmetry": "B2 (∥ b)", "relative_intensity": 0, "raman_active": true, "kinetic_energy": "Zr 48%, S 29%"}, {"frequency_cm-1": 108, "symmetry": "B2 (∥ b)", "relative_intensity": 0, "raman_active": true, "kinetic_energy": "Zn 40%, S 35%, Ca 16%"}, {"frequency_cm-1": 110, "symmetry": "A1 (∥ c)", "relative_intensity": 13, "raman_active": true, "kinetic_energy": "S 42%, Ca 39%"}, {"frequency_cm-1": 118, "symmetry": "A2", "relative_intensity": null, "raman_active": true, "kinetic_energy": "Ca 70%, S 25%"}, {"frequency_cm-1": 127, "symmetry": "A1 (∥ c)", "relative_intensity": 0, "raman_active": true, "kinetic_energy": "S 37%, Ca 28%, Zn 19%"}, {"frequency_cm-1": 138, "symmetry": "B2 (∥ b)", "relative_intensity": 8, "raman_active": true, "kinetic_energy": "Ca 51%, S 24%, Zr 21%"}, {"frequency_cm-1": 140, "symmetry": "B1 (∥ a)", "relative_intensity": 2, "raman_active": true, "kinetic_energy": "Ca 93%"}, {"frequency_cm-1": 142, "symmetry": "A1 (∥ c)", "relative_intensity": 10, "raman_active": true, "kinetic_energy": "Ca 71%, S 18%"}, {"frequency_cm-1": 150, "symmetry": "B1 (∥ a)", "relative_intensity": 100, "raman_active": true, "kinetic_energy": "S 81%"}, {"frequency_cm-1": 152, "symmetry": "B2 (∥ b)", "relative_intensity": 0, "raman_active": true, "kinetic_energy": "Ca 85%"}, {"frequency_cm-1": 165, "symmetry": "A1 (∥ c)", "relative_intensity": 1, "raman_active": true, "kinetic_energy": "S 58%, Ca 37%"}, {"frequency_cm-1": 169, "symmetry": "A2", "relative_intensity": null, "raman_active": true, "kinetic_energy": "S 79%"}, {"frequency_cm-1": 180, "symmetry": "B2 (∥ b)", "relative_intensity": 7, "raman_active": true, "kinetic_energy": "S 79%"}, {"frequency_cm-1": 190, "symmetry": "B1 (∥ a)", "relative_intensity": 12, "raman_active": true, "kinetic_energy": "S 94%"}, {"frequency_cm-1": 200, "symmetry": "A1 (∥ c)", "relative_intensity": 4, "raman_active": true, "kinetic_energy": "Ca 52%, S 45%"}, {"frequency_cm-1": 201, "symmetry": "B2 (∥ b)", "relative_intensity": 7, "raman_active": true, "kinetic_energy": "Ca 51%, S 45%"}, {"frequency_cm-1": 202, "symmetry": "A2", "relative_intensity": null, "raman_active": true, "kinetic_energy": "S 82%, Ca 17%"}, {"frequency_cm-1": 213, "symmetry": "A1 (∥ c)", "relative_intensity": 22, "raman_active": true, "kinetic_energy": "S 69%, Ca 22%"}, {"frequency_cm-1": 217, "symmetry": "B2 (∥ b)", "relative_intensity": 71, "raman_active": true, "kinetic_energy": "S 64%, Zr 22%"}, {"frequency_cm-1": 220, "symmetry": "A2", "relative_intensity": null, "raman_active": true, "kinetic_energy": "S 70%, Ca 30%"}, {"frequency_cm-1": 226, "symmetry": "B1 (∥ a)", "relative_intensity": 37, "raman_active": true, "kinetic_energy": "S 62%, Ca 37%"}, {"frequency_cm-1": 231, "symmetry": "B2 (∥ b)", "relative_intensity": 13, "raman_active": true, "kinetic_energy": "S 74%, Ca 23%"}, {"frequency_cm-1": 232, "symmetry": "A2", "relative_intensity": null, "raman_active": true, "kinetic_energy": "S 92%"}, {"frequency_cm-1": 235, "symmetry": "A1 (∥ c)", "relative_intensity": 0, "raman_active": true, "kinetic_energy": "S 74%"}, {"frequency_cm-1": 241, "symmetry": "B1 (∥ a)", "relative_intensity": 0, "raman_active": true, "kinetic_energy": "S 99%"}, {"frequency_cm-1": 243, "symmetry": "B2 (∥ b)", "relative_intensity": 7, "raman_active": true, "kinetic_energy": "S 83%"}, {"frequency_cm-1": 257, "symmetry": "A1 (∥ c)", "relative_intensity": 0, "raman_active": true, "kinetic_energy": "S 51%, Ca 29%"}, {"frequency_cm-1": 260, "symmetry": "B2 (∥ b)", "relative_intensity": 11, "raman_active": true, "kinetic_energy": "S 77%, Ca 19%"}, {"frequency_cm-1": 263, "symmetry": "A1 (∥ c)", "relative_intensity": 22, "raman_active": true, "kinetic_energy": "S 63%, Zr 28%"}, {"frequency_cm-1": 277, "symmetry": "A1 (∥ c)", "relative_intensity": 5, "raman_active": true, "kinetic_energy": "S 85%"}, {"frequency_cm-1": 290, "symmetry": "B2 (∥ b)", "relative_intensity": 12, "raman_active": true, "kinetic_energy": "S 97%"}, {"frequency_cm-1": 298, "symmetry": "A1 (∥ c)", "relative_intensity": 6, "raman_active": true, "kinetic_energy": "S 79%"}, {"frequency_cm-1": 300, "symmetry": "A2", "relative_intensity": null, "raman_active": true, "kinetic_energy": "S 79%, Zn 21%", "motion": "stretches Zn–S"}, {"frequency_cm-1": 301, "symmetry": "B1 (∥ a)", "relative_intensity": 6, "raman_active": true, "kinetic_energy": "S 79%, Zn 21%", "motion": "stretches Zn–S"}, {"frequency_cm-1": 308, "symmetry": "A1 (∥ c)", "relative_intensity": 0, "raman_active": true, "kinetic_energy": "S 91%"}, {"frequency_cm-1": 311, "symmetry": "B2 (∥ b)", "relative_intensity": 1, "raman_active": true, "kinetic_energy": "S 77%"}, {"frequency_cm-1": 330, "symmetry": "B2 (∥ b)", "relative_intensity": 0, "raman_active": true, "kinetic_energy": "S 65%, Zr 27%"}, {"frequency_cm-1": 335, "symmetry": "B2 (∥ b)", "relative_intensity": 3, "raman_active": true, "kinetic_energy": "S 93%"}, {"frequency_cm-1": 338, "symmetry": "A1 (∥ c)", "relative_intensity": 8, "raman_active": true, "kinetic_energy": "S 76%, Zn 24%", "motion": "stretches Zn–S"}, {"frequency_cm-1": 340, "symmetry": "A1 (∥ c)", "relative_intensity": 0, "raman_active": true, "kinetic_energy": "S 97%"}, {"frequency_cm-1": 361, "symmetry": "B2 (∥ b)", "relative_intensity": 0, "raman_active": true, "kinetic_energy": "S 71%, Zn 27%", "motion": "stretches Zn–S"}]}, "structure": {"cell": {"a": 3.806, "b": 16.546, "c": 12.283}, "sites": [["Ca", "4a", 0, 0.095, 0], ["Ca", "4a", 0, 0.1248, 0.3507], ["Zn", "4a", 0, 0.4417, 0.2229], ["Zr", "4a", 0, 0.2161, 0.639], ["S", "4a", 0, 0.0597, 0.615], ["S", "4a", 0, 0.2769, 0.9939], ["S", "4a", 0, 0.2973, 0.2792], ["S", "4a", 0, 0.3661, 0.6639], ["S", "4a", 0, 0.4998, 0.3887]], "relaxed_in": "r²SCAN", "starting_structure": "a calculated one from the Alexandria database"}, "ground_state": {"method": "r²SCAN", "program": "dft", "energy_above_hull_meV_per_atom": 60, "magnetic_order": "none"}, "notes_on_the_results": {"notes": ["The Born charges, as means over directions and each element's atoms, are 2.64 for Ca, 1.85 for Zn, 5.22 for Zr and −2.47 for S. A line's dipole needn't follow from the mean Born charges, since their principal values run from 1.41 to 2.19 for Zn, from 3.25 to 7.12 for Zr and from −3.96 to −1.47 for S."]}, "run_times": {"this_property": ["r²SCAN DFPT Γ-point phonons, permittivity and Born charges with their ground state (18 atoms, 81 k-points, 192-point k-mesh for the density and further k-points of its own for the field's response): 1.8 min on 16 vCPUs (AMD EPYC)."]}}